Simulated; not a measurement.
{"formula": "Ca2InSbO6", "space_group": "C2/m", "property": "lattice thermal conductivity", "of": {"temperature_K": 300}, "method": {"name": "harmonic phonons by finite displacements in r²SCAN", "program": "Our DFT code for the forces and phonopy 4.13 for the interpolation, with our own scripts for the force constants and sums", "known_error": "In our tests of r²SCAN, 11 of 136 crystals with a measured structure had an imaginary mode, and in 7 crystals whose lowest mode was at 20i to 73i cm⁻¹, VASP's lay within 9 cm⁻¹ of it."}, "notes": ["Wavevectors q are in the reciprocal axes of the conventional cell.", "The values leave out spin–orbit coupling.", "The remaining notes are on the crystal's structure and ground state.", "The gap in r²SCAN is typically 20 to 30% too narrow, by our tests."], "caution": "Some of these results are doubtful; see the notes after them.", "values": {"conductivity_W_per_m_K": null}, "structure": {"cell": {"a": 9.688, "b": 5.649, "c": 5.622, "beta": 124.76}, "sites": [["Ca", "4i", 0.2483, 0, 0.7257], ["In", "2a", 0, 0, 0], ["Sb", "2d", 0, 0.5, 0.5], ["O", "4i", 0.2635, 0, 0.1516], ["O", "8j", 0.0636, 0.257, 0.3256]], "relaxed_in": "r²SCAN", "starting_structure": "a calculated one from the Alexandria database"}, "ground_state": {"method": "r²SCAN", "program": "our DFT code", "energy_above_hull_meV_per_atom": 32, "magnetic_order": "none"}, "notes_on_the_results": {"notes": ["No conductivity was calculated, since the Boltzmann equation needs every phonon to be real.", "There are imaginary modes at 3 of the 6 wavevectors that were calculated. The lowest calculated mode is 134i cm⁻¹ at the zone-boundary point q = (1, 0, 0). It has 63% of its kinetic energy on O and 37% on Ca. O moves furthest. So the crystal would distort at 0 K, unless zero-point motion prevents it. Heat can make such a structure stable, which harmonic phonons can't show.", "The remaining notes are on the crystal's structure and ground state.", "The crystal lies 32 meV per atom above another structure of this formula, one from OQMD in space group P2_1/c."]}, "run_times": {"this_property": ["Our DFT code, r²SCAN single point, 23 runs (10 atoms, 128 k-points): 11 to 17 s each on 4 vCPUs (AMD EPYC), summing to 5.8 min.", "Our DFT code, r²SCAN single point, 62 runs (20 atoms, 64 k-points): 7 to 18 s each on 16 vCPUs (AMD EPYC), summing to 11 min.", "Our DFT code, r²SCAN DFPT permittivity and Born charges with their ground state (10 atoms, 4×4×4 k-mesh, further k-points of its own for the field's response): 21 s on 16 vCPUs (AMD EPYC).", "phonopy, phonon spectrum and thermal properties from given force constants (10 atoms): 4 s on 4 vCPUs (AMD EPYC).", "phonopy, phonon density of states from given force constants (10 atoms): 3 s on 4 vCPUs (AMD EPYC).", "Together these used 3.3 vCPU-hours."]}}